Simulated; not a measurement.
{"formula": "CaBiIrO6", "space_group": "P-31c", "property": "Mössbauer parameters", "of": {"nucleus": "193Ir"}, "method": {"name": "r²SCAN", "program": "dft", "known_error": "These runs use the DFT code's usual PAW data, as the ground state did."}, "notes": ["The hyperfine field rests on the calculated magnetic order, leaves out its orbital and dipolar parts, which can be as large, and isn't given as a value. It has hardly been tested at this nucleus, and may be several times off.", "Spin–orbit coupling is left out, which can move the gradients at and beside Bi and Ir. In our tests it moved some heavy elements' by next to nothing, and Bi's in Bi₂Se₃ by over half.", "The gradients are those of the magnetic state, whose order, uneven filling of the orbitals or slight distortion can give a site a gradient or an asymmetry that the structure's symmetry forbids.", "The gradient at Ir depends on how its open d shell is filled, which spin–orbit coupling, left out here, can change. In our tests on four salts of Fe with nearly degenerate d orbitals, the splittings were mostly 1.6 to 3 times too large.", "The remaining notes are on the crystal's structure and ground state.", "Without a U, r²SCAN can turn an insulating oxide or halide with moments into a metal.", "The magnetic orders were compared without spin–orbit coupling, which is strong on Ir, and can change which is lowest.", "r²SCAN can give a metal moments that are too large, or that the real one lacks, and can choose the wrong order."], "caution": "The crystal's structure or ground state is in some doubt; see the notes after the results.", "values": {"sites": {"Ir": {"isomer_shift_mm_per_s": 1.0, "quadrupole_splitting_mm_per_s": -0.49, "Vzz_1e21_V_per_m2": -3.0, "asymmetry": 0.55, "Vzz_axis": "at right angles to c", "contact_hyperfine_field_T": null}}}, "structure": {"cell": {"a": 5.536, "c": 8.996}, "sites": [["Ca", "2c", "1/3", "2/3", 0.25], ["Bi", "2b", 0, 0, 0], ["Ir", "2d", "2/3", "1/3", 0.25], ["O", "12i", 0.0494, 0.3801, 0.6293]], "relaxed_in": "r²SCAN", "starting_structure": "a calculated one from the Alexandria database"}, "ground_state": {"method": "r²SCAN", "program": "dft", "energy_above_hull_meV_per_atom": 101, "magnetic_order": "antiferromagnetic"}, "notes_on_the_results": {"notes": ["The parameters are for atoms at rest. Velocities are for the γ ray of 73 keV. The splitting has the sign of eQVzz, for the ground level's tabulated quadrupole moment Q of +751 mb (Stone, IAEA, INDC(NDS)-0833, 2021).", "At Ir, a coarser mesh of k-points changes the quadrupole splitting by 0.03 mm/s.", "At Ir the calculation gives a contact hyperfine field of size 60.3 T.", "By Löwdin's projections in the DFT code, Ir's d orbitals hold 6.54 electrons, and dxy + dx²−y² − (dxz + dyz)/2 − dz² is −0.03, with z along the axis of Vzz. These counts move charge from anions to cations, so they compare only between sites with like neighbours, and to about 0.03 electron. A positive imbalance makes Vzz more positive, but uneven p orbitals, which aren't counted, often outweigh it.", "The isomer shift is against Ir metal, from the density at the nucleus by a straight line that is fitted to the measured shifts of 7 sites. So few sites make the known error itself unsure, and five of them are complex ions, which we calculated in salts of our own choice.", "The remaining notes are on the crystal's structure and ground state.", "In its magnetic order, a distortion shifts atoms by up to 0.01 Å, which is averaged out in the structure that is given.", "We don't give the band gap with spin–orbit coupling, which is in doubt."]}, "run_times": {"this_property": ["r²SCAN single point with electric field gradients (36 atoms, 224 k-points, spin-polarised): 3.7 min on 16 vCPUs (Intel Xeon).", "r²SCAN single point with electric field gradients on a coarser k-mesh as a check (36 atoms, 120 k-points, spin-polarised): 52 s on 16 vCPUs (Intel Xeon).", "r²SCAN single point (36 atoms, 300 k-points, spin-polarised): 4.2 min on 16 vCPUs (AMD EPYC).", "Together these used 2.4 vCPU-hours."]}}